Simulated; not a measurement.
{"formula": "Sr4FeIrO8", "space_group": "Cmmm", "property": "magnetic moments under pressure", "method": {"name": "r²SCAN+U (U = 2.5 eV on Fe), from cells of slightly less and more volume with the shape and atoms relaxed, at 0 K", "program": "dft", "known_error": "In our tests of r²SCAN on three strongly magnetic metals, the net moment's fall with pressure was within 12% of the measured one in two of them, but three times too small in YFe₂, and in 29 crystals whose d ln m/d ln V was 1 or more, another meta-GGA found no magnetic order in half, and typically differed by a factor of two in the rest."}, "notes": ["The values leave out spin–orbit coupling.", "The remaining notes are on the crystal's structure and ground state.", "r²SCAN+U can choose the wrong magnetic order, or give one to a crystal that really has none."], "caution": "Some of these results are doubtful; see the notes after them.", "structure": {"cell": {"a": 5.547, "b": 12.523, "c": 5.576}, "sites": [["Sr", "4i", 0, 0.355, 0], ["Sr", "4j", 0, 0.1431, 0.5], ["Fe", "2a", 0, 0, 0], ["Ir", "2c", 0.5, 0, 0.5], ["O", "4i", 0, 0.1613, 0], ["O", "4j", 0, 0.3407, 0.5], ["O", "8o", 0.2529, 0, 0.2529]], "relaxed_in": "r²SCAN+U (U = 2.5 eV on Fe)", "starting_structure": "a calculated one, made by putting other elements into a structure from the Materials Project or the Crystallography Open Database and relaxing it with the learned potential PET-OMat"}, "values": {"log_moment_slope_with_log_volume": 0.03, "hydrostatic_bulk_modulus_GPa": 129}, "ground_state": {"method": "r²SCAN+U", "program": "dft", "energy_above_hull_meV_per_atom": 0, "magnetic_order": "ferromagnetic", "kind_of_order_is_decided_in_this_method": false}, "notes_on_the_results": {"notes": ["With 2% less and more volume (steps of 0.02 in ln V), and the shape and atoms relaxed, in the same magnetic order, the pressure changes by +2.75 and −2.40 GPa, which is a bulk modulus of 129 GPa. Each 1% of volume changes a by 0.40%, b by 0.24% and c by 0.36%.", "The integral of the spin density's size, which is 0.51 μB per atom, changes by −0.05% when squeezed and by +0.08% when stretched, so d ln m/d ln V is 0.03. The net moment doesn't change.", "Its elastic constants didn't settle whether the structure is mechanically stable, and these results are for it with its symmetry kept.", "The remaining notes are on the crystal's structure and ground state.", "The magnetic order is undecided, since the lowest states are too close to rank with confidence.", "The ground state's Fermi level lies about 0.6 eV below a gap of about 1.0 eV, with 2 holes between them for every 14 atoms.", "The crystal comes out as a metal with its U, which suits insulators: a U favours moments, and an order of charges or orbitals that would open a gap can be missed.", "The ground state leaves out spin–orbit coupling, which is strong on Ir, and can change or remove the moments, and with them the order and any gap.", "A further run with spin–orbit coupling ended with markedly other moments than the ground state's, which may or may not be the coupling's doing."]}, "run_times": {"this_property": ["r²SCAN+U relaxation in a fixed cell, 8 runs (14 atoms, 480 k-points, spin-polarised): from 46 s (4 steps) to 2.1 min (5 steps) on 16 vCPUs (Intel Xeon), summing to 12 min."]}}